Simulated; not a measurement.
{"formula": "RbMoH2Cl8", "space_group": "P-1", "property": "Bader charges", "method": {"name": "r²SCAN+U+rVV10 (U = 2.7 eV on Mo), with Bader's analysis of the density", "program": "our DFT code", "known_error": "In our tests on over 100 crystals, our DFT code's and VASP's mean charges of an element differed by 0.01 e in the median, and by about 0.3 e at most, in perchlorates, where our DFT code's match a calculation with all the electrons."}, "notes": ["Sites are numbered by element in the order of the structure's list, and are given only where an element's atoms differ by 0.05 e or more.", "A Bader charge is not an oxidation state: in a salt it's usually smaller, and in an alloy it also counts how the atoms share the space.", "Our own script averages the atoms' charges, and gives any maximum of the density on a bond between two like atoms of a non-metal or metalloid to those atoms.", "The remaining notes are on the crystal's structure and ground state.", "r²SCAN+U+rVV10 can choose the wrong magnetic order, or give one to a crystal that really has none."], "caution": "The crystal's structure or ground state is in some doubt; see the notes after the results.", "structure": {"cell": {"a": 6.041, "b": 6.107, "c": 8.87, "alpha": 77.76, "beta": 76.92, "gamma": 77.62}, "sites": [["Rb", "1a", 0, 0, 0], ["Mo", "1b", 0, 0, 0.5], ["H", "2i", 0.4771, 0.7027, 0.2738], ["Cl", "2i", 0.177, 0.2043, 0.2632], ["Cl", "2i", 0.073, 0.2564, 0.6357], ["Cl", "2i", 0.355, 0.7677, 0.526], ["Cl", "2i", 0.5346, 0.6892, 0.1248]], "relaxed_in": "r²SCAN+U+rVV10 (U = 2.7 eV on Mo)", "starting_structure": "a calculated one from the Alexandria database"}, "values": {"mean_charges_e": {"Rb": 0.9, "Mo": 2.18, "H": 0.37, "Cl": -0.48}, "charges_of_unlike_sites_e": {"Cl1": -0.53, "Cl2": -0.5, "Cl3": -0.48, "Cl4": -0.39}, "mean_basin_volumes_Å3": {"Rb": 28.7, "Mo": 11.2, "H": 3.7, "Cl": 30.6}}, "ground_state": {"method": "r²SCAN+U+rVV10", "program": "our DFT code", "energy_above_hull_meV_per_atom": 32, "magnetic_order": "ferromagnetic", "kind_of_order_is_decided_in_this_method": false}, "notes_on_the_results": {"notes": ["The basins leave out 5% of the cell, where the density is under 0.001 electrons per bohr³.", "The remaining notes are on the crystal's structure and ground state.", "The crystal's relaxation moved far from the starting structure.", "The magnetic order is undecided, since the lowest states are too close to rank with confidence.", "The gap in r²SCAN+U+rVV10 may be too narrow, but a U on Mo or W can also open a gap in a crystal that is really a metal."]}, "run_times": {"this_property": ["Our DFT code, r²SCAN+U+rVV10 single point with Bader charges (12 atoms, 144 k-points, spin-polarised): 54 s on 16 vCPUs (Intel Xeon)."]}}